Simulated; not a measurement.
{"formula": "Zr3Pd4Sb4", "space_group": "Pm", "property": "band gap", "method": {"name": "HSE06, without phonons or spin–orbit coupling, but for the values that name the coupling", "program": "dft", "known_error": "In our tests HSE06 closed several narrow gaps, of up to 0.3 eV, and an optical one of 0.75 eV. A zero can also be false where the real crystal has a lower symmetry."}, "values": {"band_gap_eV": 0.0, "band_gap_with_spin_orbit_eV": 0.0}, "structure": {"cell": {"a": 6.907, "b": 4.193, "c": 7.987, "beta": 90.66}, "sites": [["Zr", "1a", 0, 0, 0], ["Zr", "1a", 0.4883, 0, 0.1052], ["Zr", "1b", 0.5602, 0.5, 0.5006], ["Pd", "1a", 0.4128, 0, 0.7389], ["Pd", "1a", 0.8797, 0, 0.3647], ["Pd", "1b", 0.1815, 0.5, 0.2336], ["Pd", "1b", 0.6573, 0.5, 0.864], ["Sb", "1a", 0.2702, 0, 0.4256], ["Sb", "1a", 0.8088, 0, 0.6854], ["Sb", "1b", 0.2616, 0.5, 0.8998], ["Sb", "1b", 0.777, 0.5, 0.1824]], "relaxed_in": "r²SCAN", "starting_structure": "a calculated one from the Open Quantum Materials Database"}, "ground_state": {"method": "r²SCAN", "program": "dft", "energy_above_hull_meV_per_atom": 75, "band_gap_eV": 0.0, "band_gap_with_spin_orbit_eV": 0.0, "magnetic_order": "none"}, "notes_on_the_results": {"notes": ["The valence and conduction bands overlap, by at least 0.47 eV.", "When HSE06 is made self-consistent with spin–orbit coupling, any gap is still under 0.05 eV.", "The remaining notes are on the crystal's structure and ground state.", "The crystal lies 75 meV per atom above another structure of this formula, one from OQMD in space group I-42m."]}, "run_times": {"this_property": ["HSE06 single point with band energies (11 atoms, 72 k-points, bands at 11 k-points): 49 s on 16 vCPUs (AMD EPYC).", "HSE06+SOC single point with band energies (11 atoms, 72 k-points, bands at 3 k-points): 4.2 min on 32 vCPUs (AMD EPYC).", "Together these used 2.5 vCPU-hours."]}}